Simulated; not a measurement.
{"formula": "YPtF7", "space_group": "P2_1/c", "property": "band gap under pressure", "method": {"name": "r²SCAN, from cells of slightly less and more volume with the shape and atoms relaxed, at 0 K", "program": "dft", "known_error": "In our tests of r²SCAN on nine mostly stiff crystals without moments, the gap's dE/d ln V was on average 1.0 eV from the measured one and its dE/dP 7 meV per GPa, though a soft crystal's error per GPa can be many times that."}, "notes": ["The slopes leave out spin–orbit coupling, which can change them.", "The remaining notes are on the crystal's structure and ground state.", "In our tests on compounds of Rh, Ir, Pd, Pt or Au with oxygen or a halogen, the gap in r²SCAN was typically 30 to 50% narrower than HSE06's, which may itself be too wide.", "With spin–orbit coupling a gap in r²SCAN is usually too narrow, so it needn't be nearer the real one than the gap without."], "caution": "The crystal's structure or ground state is in some doubt; see the notes after the results.", "structure": {"cell": {"a": 8.784, "b": 5.442, "c": 11.871, "beta": 117.69}, "sites": [["Y", "4e", 0.1865, 0.2386, 0.264], ["Pt", "4e", 0.2718, 0.7418, 0.0426], ["F", "4e", 0.0234, 0.7462, 0.95], ["F", "4e", 0.0341, 0.5949, 0.7315], ["F", "4e", 0.2557, 0.5556, 0.1759], ["F", "4e", 0.2749, 0.0626, 0.4582], ["F", "4e", 0.2764, 0.0383, 0.1342], ["F", "4e", 0.294, 0.5664, 0.4136], ["F", "4e", 0.4797, 0.2254, 0.3606]], "relaxed_in": "r²SCAN", "starting_structure": "a calculated one from the Materials Project"}, "values": {"gap_slope_with_pressure_meV_per_GPa": 30.8, "gap_slope_with_log_volume_eV": -1.68, "least_direct_gap_slope_with_log_volume_eV": -1.96, "hydrostatic_bulk_modulus_GPa": 54.7}, "ground_state": {"method": "r²SCAN", "program": "dft", "energy_above_hull_meV_per_atom": 0, "band_gap_eV": 2.96, "band_gap_with_spin_orbit_eV": 2.77, "magnetic_order": "none"}, "notes_on_the_results": {"notes": ["With 2% less and more volume (steps of 0.02 in ln V), and the shape and atoms relaxed, the pressure changes by +1.12 and −1.06 GPa, which is a bulk modulus of 54.7 GPa. Each 1% of volume changes a by 0.28%, b by 0.60% and c by 0.11%, and the angles too.", "The r²SCAN gap changes by +31 meV when squeezed and by −36 meV when stretched, so dE/d ln V is −1.68 eV and dE/dP is 30.8 meV per GPa.", "The least direct gap changes by +41 meV when squeezed and by −38 meV when stretched, so its dE/d ln V is −1.96 eV and its dE/dP is 35.8 meV per GPa.", "The remaining notes are on the crystal's structure and ground state.", "The ground state's band edges weren't searched for again with spin–orbit coupling, so its gap with that may be too wide."]}, "run_times": {"this_property": ["r²SCAN relaxation in a fixed cell, 9 runs (36 atoms, 80 k-points): from 27 s (5 steps) to 89 s (3 steps) on 16 vCPUs, summing to 7.8 min.", "r²SCAN single point with band energies, 3 runs (36 atoms, 24 k-points): from 20 s (bands at 36 k-points) to 23 s (bands at 37 k-points) on 16 vCPUs (Intel Xeon), summing to 64 s.", "Together these used 2.4 vCPU-hours."]}}